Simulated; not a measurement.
{"formula": "Ti2Ge3Si", "space_group": "Pmma", "property": "dilute substitutional solute", "of": {"solute": "Ta"}, "method": {"name": "r²SCAN supercell, relaxed in a fixed cell and corrected for its strain", "program": "dft", "known_error": "In pure non-magnetic metals, plain r²SCAN missed 22 measured heats of solution by 0.13 eV on average and up to 0.5, 32 changes of volume by 0.6 Å³ and up to 3.8, with transition metals' the worst, and 18 bindings with a vacancy by 0.07 eV and up to 0.2, and all three heats at saturation were 0.3 to 0.7 eV too high; no compound was checked."}, "notes": ["One atom of Ta took the place of one of Ti or Ge or Si in a supercell of 96 atoms that repeats every 10.3 Å, and the atoms were relaxed in the fixed cell. Each of six unlike sites was calculated.", "No site between the atoms was calculated. Each relaxation kept its starting symmetry, so a lower form with less would have been missed. Zero-point motion and the entropy of vibrations are left out.", "An element's sites are numbered in the order in which the structure lists them."], "values": {"replaces": "Ti", "site": ["Ti", "2e", 0.25, 0, 0.1079], "heat_of_solution_from_its_element_eV": -0.32, "chemical_potential_of_the_replaced_atom_for_that_heat_from_its_element_eV": -1.33, "heat_of_solution_at_saturation_eV": 0.61, "change_of_volume_Å3_per_solute_atom": 1.4}, "structure": {"cell": {"a": 3.639, "b": 3.61, "c": 14.252}, "sites": [["Ti", "2e", 0.25, 0, 0.1079], ["Ti", "2f", 0.25, 0.5, 0.6076], ["Ge", "2e", 0.25, 0, 0.4379], ["Ge", "2e", 0.25, 0, 0.7497], ["Ge", "2f", 0.25, 0.5, 0.9379], ["Si", "2f", 0.25, 0.5, 0.2499]], "relaxed_in": "r²SCAN", "starting_structure": "an ordered model of a disordered alloy, made by putting other elements into a structure from the Materials Project or the Crystallography Open Database and relaxing it with the learned potential PET-OMat"}, "ground_state": {"method": "r²SCAN", "program": "dft", "energy_above_hull_meV_per_atom": 54, "magnetic_order": "none"}, "notes_on_the_results": {"notes": ["Its heat of solution on Ti1 is −0.32 eV, counted from bcc Ta (space group Im-3m), so dissolving it gives off heat. That is for the growth of the host that favours the solute most, with a chemical potential, counted from the element at 0 K, of −1.33 eV for Ti, in equilibrium with elemental Ge and solid TiSi from the Materials Project. It would be −0.31 eV on Ti2, 0.95 eV on Ge1, 0.98 eV on Ge3, 1.51 eV on Si and 1.59 eV on Ge2, in the growth that favours each. At saturation the heat on Ti1 is 0.61 eV, with chemical potentials, counted from the elements at 0 K, of −0.93 eV for Ta and −1.33 eV for Ti, in equilibrium with elemental Ge, solid TiSi from the Materials Project and solid Ti₄TaGe₄ (structure by analogy). That heat depends on how stable solid Ti₄TaGe₄ really is, for which only a predicted structure was used. The higher that is, the less dissolves. The host lies 54 meV per atom above its competing phases, which set the chemical potentials. Its own atoms' are on average that much higher, and one element's may be several times that, which would shift the heats.", "Relaxing moves the nearest atoms: 8 Ge by 0.03 Å outwards on average; 2 Si by 0.02 Å outwards on average. By the cell's stress and the host's bulk modulus, each atom of Ta would swell the crystal by 1.4 Å³, or 9% of a mean atom's volume. The Ta has next to no moment."]}, "run_times": {"this_property": ["Choice of a supercell: 2 s on 16 vCPUs (Intel Xeon).", "r²SCAN single point, 15 runs: from 13 s (12 atoms, 864 k-points) to 4.5 min (96 atoms, 108 k-points) on 16 vCPUs (AMD EPYC), summing to 41 min.", "r²SCAN relaxation in a fixed cell, 12 runs (96 atoms, 16 k-points): from 87 s (3 steps) to 4.0 min (7 steps) on 16 vCPUs (AMD EPYC), summing to 28 min.", "Together these used 18 vCPU-hours.", "Its runs, timed or not, include those on the perfect crystal, but not any shared ones behind its elements' energies and its competing phases."]}}